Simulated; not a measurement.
{"formula": "EuMgH4", "space_group": "Cmc2_1", "property": "electronic permittivity and Born charges", "method": {"name": "HSE06 perturbation theory, with the ions held, on the structure from r²SCAN, in its magnetic order", "program": "dft", "known_error": "In our tests of HSE06 on 15 magnetic insulators, beside four in which it gave no value or didn't finish, the electronic permittivity was typically 6% from the measured one, and no crystal's mean error was much over 10%, except in two compounds of Eu, whose values were 20 and 51% too high."}, "notes": ["The indices and the reflectance, at normal incidence, hold well below the gap and above the vibrations, and the polarisability is by Clausius and Mossotti's relation. A single permittivity is a mean over directions, and the single index and the reflectance follow from the mean electronic permittivity. The principal indices are listed lowest first, and the birefringence is their spread.", "Tensors have x along a and y in the plane of a and b, and a Born tensor is that of the atom at its site's listed position, with a row for each direction of the field. An element's sites are numbered in the structure's order.", "The structure's stability wasn't tested in HSE06.", "The remaining notes are on the crystal's structure and ground state.", "r²SCAN can make the volume of a compound of divalent Eu 5% too small.", "r²SCAN puts europium's filled 4f states too high, so the real gap may be much wider than r²SCAN's.", "r²SCAN can choose the wrong magnetic order, or give one to a crystal that really has none."], "caution": "Some of these results are doubtful; see the notes after them.", "structure": {"cell": {"a": 3.863, "b": 13.105, "c": 5.542}, "sites": [["Eu", "4a", 0, 0.1516, 0], ["Mg", "4a", 0, 0.4163, 0.0505], ["H", "4a", 0, 0.068, 0.5965], ["H", "4a", 0, 0.2971, 0.2522], ["H", "4a", 0, 0.3322, 0.7725], ["H", "4a", 0, 0.4555, 0.4028]], "relaxed_in": "r²SCAN", "starting_structure": "a calculated one from the Materials Project"}, "values": {"electronic_permittivity": 4.68, "refractive_index": 2.16, "principal_refractive_indices": [2.134, 2.168, 2.189], "birefringence": 0.055, "reflectance_below_the_gap": 0.135, "electronic_polarisability_Å3_per_formula_unit": 9.23, "electronic_permittivity_tensor": [[4.79, 0, 0], [0, 4.7, 0], [0, 0, 4.56]], "born_charges_e": [{"site": "Eu", "mean": 2.06, "tensor": [[2.26, 0, 0], [0, 2.0, 0.06], [0, -0.02, 1.9]]}, {"site": "Mg", "mean": 1.8, "tensor": [[1.77, 0, 0], [0, 1.75, -0.01], [0, -0.02, 1.88]]}, {"site": "H1", "mean": -0.98, "tensor": [[-1.13, 0, 0], [0, -0.9, -0.21], [0, -0.08, -0.92]]}, {"site": "H2", "mean": -0.94, "tensor": [[-0.95, 0, 0], [0, -0.94, -0.04], [0, -0.21, -0.94]]}, {"site": "H3", "mean": -0.96, "tensor": [[-0.94, 0, 0], [0, -0.91, 0.03], [0, 0.01, -1.03]]}, {"site": "H4", "mean": -0.97, "tensor": [[-1.01, 0, 0], [0, -1.0, -0.09], [0, -0.06, -0.89]]}]}, "ground_state": {"method": "r²SCAN", "program": "dft", "energy_above_hull_meV_per_atom": 0, "magnetic_order": "ferromagnetic"}, "notes_on_the_results": {"notes": ["Where the gap without exact exchange is narrow or closed, as it is here, HSE06's electronic permittivity can be far off.", "The remaining notes are on the crystal's structure and ground state.", "Learned potentials relaxed some other structures of this formula and put them higher, and DFT didn't calculate them, so one may still be lower."]}, "run_times": {"this_property": ["HSE06 single point (12 atoms, 60 k-points, spin-polarised): 30 s on 16 vCPUs (AMD EPYC).", "HSE06 DFPT permittivity and Born charges with their ground state (12 atoms, 60 k-points, further k-points of its own for the field's response, spin-polarised): 2.5 min on 32 vCPUs (AMD EPYC).", "Together these used 88 vCPU-minutes."]}}